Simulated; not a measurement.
{"formula": "Cs2PSe5", "space_group": "P-1", "property": "band gap under pressure", "method": {"name": "r²SCAN+rVV10, from cells of slightly less and more volume with the shape and atoms relaxed, at 0 K", "program": "dft", "known_error": "In our tests of r²SCAN on nine mostly stiff crystals without moments, the gap's dE/d ln V was on average 1.0 eV from the measured one and its dE/dP 7 meV per GPa, though a soft crystal's error per GPa can be many times that."}, "notes": ["The remaining notes are on the crystal's structure and ground state.", "The gap in r²SCAN+rVV10 is typically 20 to 30% too narrow, by our tests."], "caution": "Some of these results are doubtful; see the notes after them.", "structure": {"cell": {"a": 7.371, "b": 7.434, "c": 10.161, "alpha": 85.92, "beta": 88.45, "gamma": 86.04}, "sites": [["Cs", "2i", 0.1954, 0.3562, 0.361], ["Cs", "2i", 0.2176, 0.7789, 0.9676], ["P", "2i", 0.2514, 0.2886, 0.7799], ["Se", "2i", 0.0198, 0.1648, 0.7061], ["Se", "2i", 0.2708, 0.276, 0.9956], ["Se", "2i", 0.3069, 0.5421, 0.6732], ["Se", "2i", 0.4006, 0.8936, 0.4586], ["Se", "2i", 0.4897, 0.908, 0.2383]], "relaxed_in": "r²SCAN+rVV10", "starting_structure": "a calculated one from the Materials Project"}, "values": {"gap_slope_with_pressure_meV_per_GPa": -129, "gap_slope_with_log_volume_eV": 1.78, "least_direct_gap_slope_with_log_volume_eV": 0.47, "hydrostatic_bulk_modulus_GPa": 13.7}, "ground_state": {"method": "r²SCAN+rVV10", "program": "dft", "energy_above_hull_meV_per_atom": 1, "band_gap_eV": 1.72, "magnetic_order": "none"}, "notes_on_the_results": {"notes": ["With 2% less and more volume (steps of 0.02 in ln V), and the shape and atoms relaxed, the pressure changes by +0.29 and −0.26 GPa, which is a bulk modulus of 13.7 GPa. Each 1% of volume changes a by 0.31%, b by 0.45% and c by 0.27%, and the angles too.", "The r²SCAN+rVV10 gap changes by −37 meV when squeezed and by +35 meV when stretched, so dE/d ln V is 1.78 eV and dE/dP is −129.5 meV per GPa.", "The least direct gap changes by −9 meV when squeezed and by +10 meV when stretched, so its dE/d ln V is 0.47 eV and its dE/dP is −34.1 meV per GPa.", "A slope of under 1 eV in the volume is within the method's error, so even its sign is unsure."]}, "run_times": {"this_property": ["r²SCAN+rVV10 relaxation in a fixed cell, 11 runs (16 atoms, 75 k-points): from 42 s (4 steps) to 92 s (8 steps) on 16 vCPUs (AMD EPYC), summing to 11 min.", "r²SCAN+rVV10 single point with band energies, 3 runs (16 atoms, bands at 52 k-points): from 16 s to 17 s (both of those: 18 k-points) on 16 vCPUs (AMD EPYC), summing to 50 s.", "Together these used 3.2 vCPU-hours."]}}